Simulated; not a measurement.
{"formula": "Mn3Pd7", "space_group": "C2/m", "property": "relaxed structure and formation energy", "method": {"name": "r²SCAN", "program": "dft", "known_error": "On magnetic metals in our tests, it missed measured formation enthalpies by 0.08 eV per atom and volumes by 2% on average. Its competing phases and elements may have used one too. Put on one zero, their energies agreed within 0.13 meV per atom in nine of ten, but about one magnetic run in fifty ended in another state."}, "notes": ["A learned potential took the relaxation's first steps, and DFT finished it. No distortion of lower symmetry was looked for, except any that an order of spins or orbitals brings, so the crystal may be unstable against one.", "The hull is built from a list of measured and predicted phases of these elements, in the same method. Most of those were relaxed by a learned potential and then loosely by DFT, which in a few left the potential's cell as it was.", "In our tests the cohesive energies of 22 transition metals missed by 0.4 eV per atom on average, and a compound carries its elements' errors in proportion.", "The states at the Fermi level are averaged over about 0.1 eV.", "A label such as Mn1 counts that element's sites, in the structure's order.", "Our list of phases has no other structure of this formula, so none was compared.", "r²SCAN can give a metal moments that are too large, or that the real one lacks, and can choose the wrong order."], "structure": {"cell": {"a": 14.05, "b": 3.941, "c": 5.501, "beta": 102.68}, "sites": [["Mn", "2a", 0, 0, 0], ["Mn", "4i", 0.1954, 0, 0.6119], ["Pd", "2c", 0, 0, 0.5], ["Pd", "4i", 0.2028, 0, 0.1146], ["Pd", "4i", 0.3949, 0, 0.6848], ["Pd", "4i", 0.4023, 0, 0.1879]], "relaxed_in": "r²SCAN", "before_relaxation": {"source": "a calculated one from the Open Quantum Materials Database", "space_group": "C2/m", "cell": {"a": 14.13, "b": 4.003, "c": 5.509, "beta": 103.72}, "sites": [["Mn", "2a", 0, 0, 0], ["Mn", "4i", 0.1942, 0, 0.621], ["Pd", "2c", 0, 0, 0.5], ["Pd", "4i", 0.2037, 0, 0.1215], ["Pd", "4i", 0.3921, 0, 0.6739], ["Pd", "4i", 0.4039, 0, 0.1803]]}}, "values": {"formation_energy_eV_per_atom": -0.411, "energy_above_hull_meV_per_atom": 8, "cohesive_energy_eV_per_atom": 4.25, "band_gap_eV": 0.0, "states_at_fermi_level_per_eV_per_atom": 0.51, "unenhanced_sommerfeld_coefficient_mJ_per_K2_per_mol_of_atoms": 1.21, "density_g_per_cm3": 10.17, "volume_Å3_per_atom": 14.86, "magnetic_order": "antiferromagnetic", "kind_of_order_is_decided_in_this_method": true, "net_moment_μB_per_formula_unit": 0.0, "dimensions_of_bonding": 3, "is_polar": false, "nearest_neighbours_Å": {"Mn–Pd": 2.68}, "neighbours": {"Mn1": "12 Pd at 2.73 to 2.82 Å [cuboctahedron]", "Mn2": "10 Pd at 2.68 to 2.76 Å and 2 Mn at 2.93 Å [cuboctahedron]", "Pd1": "4 Mn (2 at 2.68 and 2 at 2.75 Å) and 8 Pd (4 at 2.77 and 4 at 2.79 Å) [cuboctahedron]", "Pd2": "5 Mn at 2.69 to 2.78 Å and 7 Pd at 2.74 to 2.82 Å [cuboctahedron]", "Pd3": "5 Mn (2 at 2.69, 1 at 2.74 and 2 at 2.82 Å) and 7 Pd at 2.75 to 2.79 Å [cuboctahedron]", "Pd4": "4 Mn (2 at 2.73 and 2 at 2.76 Å) and 8 Pd at 2.74 to 2.78 Å [cuboctahedron]"}, "lowest_mixture_of_other_formulas": [{"formula": "MnPd2", "space_group": "Pnma", "share_of_atoms": 0.6, "formation_energy_eV_per_atom": -0.454, "structure_is_from": "the Materials Project"}, {"formula": "MnPd3", "space_group": "I4/mmm", "share_of_atoms": 0.4, "formation_energy_eV_per_atom": -0.364, "structure_is_from": "the Materials Project"}], "energy_above_that_mixture_meV_per_atom": 8}, "notes_on_the_results": {"notes": ["The formation energy is relative to antiferromagnetic δ-Mn (lower in r²SCAN than its usual form) and fcc Pd (ferromagnetic in r²SCAN, unlike the real metal; the moments lower that metal by about 10 meV per Pd atom).", "The relaxed crystal is itself among the listed phases, one from OQMD."]}, "run_times": {"relaxation_and_ground_state": ["The learned potential PET-OMat, first guess at the structure, which DFT may not use (10 atoms): 7 s on 4 vCPUs (Intel Xeon).", "r²SCAN single point, 2 runs (10 atoms, spin-polarised): 14 s (72 k-points) and 2.2 min (648 k-points) on 4 vCPUs (Intel Xeon 6975P-C).", "r²SCAN single point, 17 runs (spin-polarised): from 7 s (10 atoms, 240 k-points, light settings) to 40 s (20 atoms, 144 k-points, light settings) on 16 vCPUs, summing to 4.7 min.", "r²SCAN single point (20 atoms, 324 k-points, spin-polarised): 3 s on one H100 GPU.", "r²SCAN relaxation, 5 runs (spin-polarised): from 20 s (10 atoms, 280 k-points, 5 steps) to 73 s (10 atoms, 648 k-points, 5 steps) on 16 vCPUs, summing to 3.5 min.", "r²SCAN relaxation (10 atoms, 280 k-points, spin-polarised, 5 steps): 2.2 min on 4 vCPUs (Intel Xeon 6975P-C).", "r²SCAN single point with band energies (20 atoms, 324 k-points, bands at 222 k-points, spin-polarised): 81 s on 16 vCPUs (AMD EPYC).", "Together these used 2.9 vCPU-hours and 3 s of an H100."]}}